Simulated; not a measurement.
{"step": "Ru(C2H5)Cp(CO)2* → RuCp(CO)2* + C2H5*", "abbreviations": {"Cp": "cyclopentadienyl, C5H5"}, "face": "Ru(10-15)", "about": "Part of a network of reactions for the thermal atomic layer deposition of Ru on itself. The slab was cut from the crystal at rev-vdW-DF2's lattice (a = 2.711, c = 4.276 Å), and is 7.2 Å thick, with its lowest 50% of atoms held. It has narrow (0001) terraces, between steps of both close-packed sorts. In rev-vdW-DF2's tests of this slab with Cl, CO and an adatom, a finer k-mesh than the energies' moved an energy of adsorption by up to 0.01 eV (0.6%), a wider cell (where the site was the same) by 0.01 eV (0.6%), and more held layers by 0.13 eV (7.0%), where the percentages are of those energies' mean size.", "method": "Plane-wave PAW DFT in our DFT code. rev-vdW-DF2 made the structures and vibrations, from starts that learned potentials proposed, and r²SCAN+rVV10, optB88-vdW and RPBE are single points on those structures. optB88-vdW is close kin to rev-vdW-DF2, so their agreement shows little, and RPBE has no dispersion, so it binds large fragments too weakly. A star marks what is adsorbed. Each fragment is alone in its cell on a clean face, where a film that grows is crowded and rough. Energies are electronic, with no zero-point energy unless they say so. The slab is Ru100, with its lowest 50 atoms held, in a cell of 1.69 nm² by 25 Å, with a dipole correction. Its k-mesh is 2×2 shifted for structures and 2×2 shifted for energies, which are extrapolated from a Gaussian smearing of 0.2 eV. Each energy had a search for lower electronic states. rev-vdW-DF2's also tested for a magnet, and the other methods have spin only where it found one. Wavenumbers are with the slab held still, so by the reduced mass the stretch of a bond to one of its atoms is too low, by up to about half where that atom is much the lighter. Reactants and products are each at their lowest found, and apart, from runs that aren't among those timed here. For a metal complex that any cycle doses, a whole silane, H2, O2, O3 and N2O, that is only among the forms in which it lands from the gas. Free molecules and solids were relaxed in rev-vdW-DF2 too, in cells and meshes of their own, and each method has one cutoff for them and the slab. Atoms count as bonded within 1.22 times the sum of their covalent radii plus 0.1 Å, and hollows of different stacking aren't told apart.", "search": "The learned potential PET-MAD began 18 scans and 40 guesses with the bonds half made, and refined the lowest, which it also tried at 24 other places. Another learned potential climbed from 32 copies of the lowest tops. DFT tried 2 of the lowest paths, and a lower one may exist. Moves between sites and conformers are taken to be faster than the step. One calculator jumped between all these structures, which is the likely cause of any warning on its trajectory's energy.", "known_errors": ["Against 15 barriers of small molecules on Ru, Rh, Ir and NiAl, derived from measurements (three are those of functionals that match molecular beams, one of them RPBE), the mean absolute error was 0.41 eV (46% of the mean size) in rev-vdW-DF2, 0.50 (55%) in r²SCAN+rVV10, 0.35 (39%) in optB88-vdW and 0.16 (18%) in RPBE. On average rev-vdW-DF2 put the 7 from the gas 0.56 eV (77%) too low, the 5 splittings on the surface 0.29 eV (31%) too low and the 3 recombinations 0.28 eV (22%) too high. In rev-vdW-DF2, 29 differences between them of over 0.2 eV (0.87 on average) were 58% off, and 86% had the right sign. So rev-vdW-DF2 missed our pass mark (0.2 eV and 25%, with differences under 50% off and 85% right in sign). RPBE met it. Trends between faces are barely tested. No measured case had a halogen, a precursor or a large ligand, or was on Mo or a silicide.", "In all 26 whole reactions that were checked against tabulated enthalpies (of metal halides, carbonyls and RuO₄), all four methods put the way from the gaseous precursor to the film too far uphill, by a mean 1.6 to 1.9 eV a molecule (47% to 57% of the mean size). Their spread doesn't show this error, and how it's shared among the steps is unknown.", "A random 162 steps were searched again on PET-MAD alone, about three times as hard and from another seed. In rev-vdW-DF2 its top was over 0.1 eV lower (about 14% of a typical barrier) in 24, and that much higher in 11. Only 10 of the lower ones were converged saddles that lead to the products, and those were at most 0.5 eV lower.", "As a test of the program alone, VASP made r²SCAN+rVV10 single points on the same structures for 1099 steps of smaller fragments without spin. Its barriers differed from our DFT code's by a mean 0.004 eV (0.6% of their mean size), and by at most 0.03."], "outcome": "The top is a saddle that was converged on DFT's forces, with a negative curvature along its mode. DFT relaxations from its two sides gave the structures before and after it. Those could stop at 0.05 eV/Å, so either may be a shelf and no true minimum.", "top_above_the_free_molecule_eV": {"rev-vdW-DF2": -2.42, "r²SCAN+rVV10": -2.91, "optB88-vdW": -2.31, "RPBE": 0.18, "range": "3.09 eV, 158% of their mean size (0.60 eV without RPBE)", "signs": "differ, but only by RPBE's"}, "in_rev-vdW-DF2": {"apart": {"Ru(C2H5)Cp(CO)2*": "Ru to 4 Ru; C to 1 Ru (×4); O to 1 Ru (×2); C to 3 Ru", "RuCp(CO)2*": "Ru to 5 Ru; C to 1 Ru (×7)", "C2H5*": "C to 2 Ru; C to 1 Ru; H to 1 Ru"}, "along_the_path": {"before": {"eV_against_the_top_on_the_structures_mesh": -0.72, "parting_Ru1–C2_Å": 2.21, "bonded": "Ru to 3 Ru; C to 1 Ru (×2); C to 3 Ru; O to 1 Ru (×2)"}, "top": {"eV_against_the_top_on_the_structures_mesh": 0.0, "parting_Ru1–C2_Å": 2.73, "bonded": "Ru to 3 Ru; C to 1 Ru (×2); C to 3 Ru; O to 1 Ru (×2)"}, "after": {"eV_against_the_top_on_the_structures_mesh": -1.59, "parting_Ru1–C2_Å": 5.25, "bonded": "Ru to 3 Ru; C to 1 Ru (×2); C to 3 Ru; O to 1 Ru (×2)"}}, "at_the_top": {"bonds_to_the_slab_Å": {"Ru1–Ru(s)": [2.79, 2.79, 3.08], "C2–Ru(s)": [2.4], "C19–Ru(s)": [2.07, 2.21, 2.31], "O20–Ru(s)": [2.1], "C21–Ru(s)": [1.92], "O22–Ru(s)": [2.12]}, "own_bonds_Å": {"C2–C5": 1.5, "Ru1–C9": 2.25, "Ru1–C11": 2.23, "C9–C11": 1.44, "Ru1–C13": 2.22, "C11–C13": 1.43, "Ru1–C15": 2.26, "C13–C15": 1.44, "Ru1–C17": 2.29, "C9–C17": 1.43, "C15–C17": 1.42, "Ru1–C19": 2.02, "C19–O20": 1.28, "Ru1–C21": 2.07, "C21–O22": 1.24}, "bader_charge_e": -0.93, "bader_charges_e": {"Ru1": 0.62, "C2": -0.27, "C5": 0.03, "C9": -0.1, "C11": -0.08, "C13": -0.09, "C15": -0.08, "C17": -0.08, "C19": 0.29, "O20": -1.06, "C21": 0.51, "O22": -1.14}, "work_function_eV": {"clean": 4.87, "with_it": 4.17}, "d_band_centre_of_the_bonded_atoms_when_clean_eV": -1.41, "largest_move_of_a_slab_atom_Å": 0.21, "wavenumbers_cm-1": "397i 47 59 68 76 90 115 126 140 164 172 189 215 254 299 313 323 328 336 346 394 413 425 501 538 561 564 595 698 787 795 803 810 826 830 893 900 978 989 990 1017 1039 1044 1102 1122 1240 1283 1312 1335 1339 1352 1401 1404 1405 1425 1427 2729 2893 2931 2982 3088 3108 3139 3143 3152 3160"}}, "notes": ["Whatever has over nine atoms other than H is in a wider cell than the rest. Each energy is taken against its own cell's clean slab."], "doubts": ["Some of these results are doubtful; see the notes after them."], "notes_on_the_results": {"doubts": ["RuCp(CO)2* has a ring that lies on the slab, and holds its Ru by only one carbon, so it's well on the way to splitting."]}, "run_times": ["a search for a fragment's poses with the learned potential PET-MAD (122 atoms): 2,779 s on 16 vCPUs (AMD EPYC).", "a search for a step's saddles with the learned potential PET-MAD (122 atoms): 2,915 s on 16 vCPUs (AMD EPYC).", "rev-vdW-DF2 search for a saddle and its ends in our DFT code, with the learned potential PET-MAD choosing the steps (122 atoms): 5,325 s on 16 vCPUs (Intel Xeon).", "rev-vdW-DF2 relaxation of a slab in our DFT code (100 atoms): 60 s on 16 vCPUs (AMD EPYC).", "rev-vdW-DF2 single point on a slab in our DFT code, with a search for lower electronic states, 3 runs (100 to 122 atoms): 44 to 1,129 s each on 16 vCPUs (AMD EPYC, Intel Xeon).", "r²SCAN+rVV10 single point on a slab in our DFT code, with a search for lower electronic states, 2 runs (100 to 122 atoms): 226 to 365 s each on 16 vCPUs (AMD EPYC).", "optB88-vdW single point on a slab in our DFT code, with a search for lower electronic states, 2 runs (100 to 122 atoms): 54 to 355 s each on 16 vCPUs (AMD EPYC, Intel Xeon).", "RPBE single point on a slab in our DFT code, with a search for lower electronic states, 2 runs (100 to 122 atoms): 59 to 62 s each on 16 vCPUs (AMD EPYC, Intel Xeon).", "searches for saddles and their ends with a learned potential, and not DFT (122 atoms): 28 s on one shared H100.", "rev-vdW-DF2 force constants of an adsorbate by finite differences in our DFT code, 4 runs (122 atoms): 934 to 2,623 s each on 16 vCPUs (AMD EPYC, Intel Xeon)."]}